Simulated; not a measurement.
{"formula": "BaTeS3", "space_group": "Pnma", "property": "point defect", "of": {"defect": "Te vacancy"}, "method": {"name": "HSE06 supercell at one k-point, with the atoms held where r²SCAN+rVV10 left them after a search in PBEsol, and corrected for its size", "program": "VASP 6.6.1, with our DFT code for the band gap and the permittivities, and pydefect 0.10.1 for the correction"}, "notes": ["Charges from +2 to −4 were calculated, in a supercell of 60 atoms whose images lie 10.2 Å apart. There, at one mean-value k-point, away from Γ, VASP relaxed 41 defect structures with PBEsol, and then, with r²SCAN+rVV10, the best at each charge that the defect held. A relaxation stops, often at its first step in the second functional, once it is predicted to gain under 4 meV more in the first or 8 meV in the second, and that gain is counted. One that runs out of steps may have up to 50 meV left. The size correction (after Kumagai and Oba) uses a static permittivity of 11.0 to 17.4 by axis.", "At a charge of −2 or above, the vacancy's holes can bond the anions around it in many ways. So further starting structures brought those anions together, or moved one towards the empty site. The most promising new structures, if any, were also relaxed in r²SCAN+rVV10, and count where it finds them clearly lower. A still lower one isn't ruled out.", "The remaining notes are on the crystal's structure and ground state.", "The gap in r²SCAN+rVV10 is typically 20 to 30% too narrow, by our tests."], "caution": "Some of these results are doubtful; see the notes after them.", "values": {"host_band_gap_eV": 2.68, "stable_charges": [2, 1, 0, -2, -4], "transition_levels": [{"charges": "+2/+1", "above_valence_band_eV": 0.56, "below_conduction_band_eV": 2.13}, {"charges": "+1/0", "above_valence_band_eV": 0.78, "below_conduction_band_eV": 1.9}, {"charges": "0/-2", "above_valence_band_eV": 2.05, "below_conduction_band_eV": 0.63}, {"charges": "-2/-4", "above_valence_band_eV": null, "below_conduction_band_eV": null}]}, "structure": {"cell": {"a": 7.435, "b": 6.912, "c": 10.981}, "sites": [["Ba", "4c", 0.245, 0.25, 0.0869], ["Te", "4c", 0.4767, 0.25, 0.7552], ["S", "4c", 0.1309, 0.25, 0.5556], ["S", "8d", 0.1232, 0.514, 0.8416]], "relaxed_in": "r²SCAN+rVV10", "starting_structure": "a calculated one from the Materials Project"}, "ground_state": {"method": "r²SCAN+rVV10", "program": "our DFT code", "energy_above_hull_meV_per_atom": 0, "magnetic_order": "none"}, "notes_on_the_results": {"notes": ["VASP then ran HSE06 on eight of the defect's structures and on the perfect cell, with the atoms held. Those are the states that were stable in r²SCAN or might become so, and the hybrid hasn't tested any other charge. The valence-band top is the perfect cell's highest level, moved by r²SCAN's step from its k-point to the true top, and the gap of 2.7 eV is HSE06's by our DFT code. These values leave out spin–orbit coupling, which narrows the ground state's gap by 0.03 eV.", "A hybrid can put a charge's structures and spins in another order than r²SCAN+rVV10 does, and tends to favour bonds between anions. So any other one that r²SCAN+rVV10 had relaxed was to be repeated too, if by r²SCAN+rVV10's differences of energy it would come within 0.2 eV of being stable in HSE06, or within 0.8 eV where it has more such bonds than r²SCAN+rVV10's choice. That added one run, at a charge of −2, but that changes none of the stable states.", "As the Fermi level rises through the gap, the defect's charge goes from +2 to +1, then 0, then −2, then −4. (+2/+1) lies 0.56 eV above the valence-band top and 2.13 eV below the conduction-band bottom. (+1/0) lies 0.78 eV above the valence-band top and 1.90 eV below the conduction-band bottom. (0/−2) lies 2.05 eV above the valence-band top and 0.63 eV below the conduction-band bottom. It takes more than one electron at once (negative U), and there the charge −1 lies 0.68 eV higher.", "At a charge of −4, its 3 nearest S (at first 2.38 Å away) move about 0.25 Å outwards. At a charge of −2, its 3 nearest S (at first 2.38 Å away) move by up to 0.5 Å outwards and 0.6 Å inwards, and two S have formed a bond of 2.08 Å. At a charge of 0, one S atom nearby moves 2.0 Å, into the empty site, and then has 2 S at 2.08 Å. At a charge of +1, with one unpaired electron and 90% of the atoms' spin on three S, one S atom nearby moves 2.4 Å, into the empty site, and then has 2 S at 2.01 Å. At a charge of +2, one S atom nearby moves 2.8 Å, into the empty site, and then has 3 S at 2.05 to 2.09 Å.", "At a charge of +2 it has in effect become S on Te's site beside a vacancy of S. No barrier to that change was calculated, so a plain vacancy may persist, with other levels. Only the nearest neighbours are listed, so longer bonds may be left out.", "The charge +1 is stable by only 0.11 eV, which is within this method's error, so it may not be stable at all. HSE06 often makes so wide a gap too narrow, by a few tenths of an eV or, in the widest, by over 2 eV, so levels may lie further from one edge or both than is given, and one just inside the true gap may be missed.", "At one or more charges, the potentials at the distant atoms, on which the correction for the supercell's size is aligned, disagree among themselves. So that correction is unusually uncertain there, and the values that it's likeliest to spoil aren't given."], "on_the_method": {"known_error": "This sort of defect wasn't checked systematically, but donors' levels deeper than 0.1 eV were 0.3 eV from measured ones on average, and anion vacancies' 0.5 eV."}}, "run_times": {"this_property": ["Our DFT code, r²SCAN single point, 2 runs (20 atoms): 11 s (24 k-points) and 19 s (72 k-points) on 4 vCPUs (AMD EPYC).", "Our DFT code, r²SCAN single point with band energies, 2 runs (20 atoms, 24 k-points): 7 s (bands at 16 k-points) and 10 s (bands at 44 k-points) on 16 vCPUs (AMD EPYC).", "Our DFT code, r²SCAN single point with band energies (20 atoms, 24 k-points, bands at 14 k-points): 16 s on 4 vCPUs (AMD EPYC).", "Our DFT code, HSE06 single point with band energies (20 atoms, 24 k-points, bands at 3 k-points): 2.4 min on 32 vCPUs (AMD EPYC).", "Our DFT code, r²SCAN single point with band energies (20 atoms, 54 k-points, bands at 4 k-points): 27 s on 4 vCPUs (AMD EPYC).", "Our DFT code, r²SCAN DFPT Γ-point phonons, permittivity and Born charges with their ground state (20 atoms, 36 k-points, 75-point k-mesh for the density and further k-points of its own for the field's response): 2.1 min on 16 vCPUs (AMD EPYC).", "Our DFT code, r²SCAN DFPT Γ-point phonons with their ground state (20 atoms, 96 k-points): 2.2 min on 16 vCPUs (AMD EPYC).", "pydefect, finite-size charge corrections, 55 runs: 2 to 9 s each on 4 vCPUs, summing to 2.9 min.", "Its runs, timed or not, include those on the perfect crystal, and the semilocal search for the defect's structures."]}}